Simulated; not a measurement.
{"formula": "La2Hf2O7", "space_group": "Fd-3m", "property": "the phonon spectrum, its stability, and the vibrational entropy and zero-point energy", "method": {"name": "harmonic phonons, starting from the crystal as relaxed in r²SCAN", "program": "dft", "settings": {"functional": "r2SCAN"}, "run_in": "r²SCAN", "as_run": ["Harmonic phonons with r²SCAN, by frozen waves at 3 distinct wavevectors, interpolated by phonopy from a superlattice that is at least 15 Å across. The LO–TO splitting is from Born charges and ε∞ found by perturbation theory with r²SCAN."], "by_quantity": ["standard entropy: r²SCAN, harmonic, at 298 K", "heat capacity: r²SCAN, harmonic, at constant volume, at 298 K", "highest phonon at Γ without LO–TO splitting: r²SCAN, harmonic"], "in_general": "Force constants come from frozen waves, after relaxing the crystal again if the functional is another, and the LO–TO splitting from Born charges. Anharmonicity is left out, so a structure that heat keeps stable can have imaginary modes. Soft modes depend strongly on the cell, and therefore on the functional. Nine in ten simple crystals' entropies lie within 6% of measured ones (76 tests; CRC Handbook; Robie and Hemingway, 1995). The DFT code gives the forces and Born charges. Our own scripts find the force constants and frequencies at the calculated wavevectors. phonopy interpolates between them, and the scripts sum over its modes."}, "notes": ["Harmonic phonons with r²SCAN, by frozen waves at 3 distinct wavevectors, interpolated by phonopy from a superlattice that is at least 15 Å across. The LO–TO splitting is from Born charges and ε∞ found by perturbation theory with r²SCAN.", "Dispersion: every mode's frequency in cm⁻¹ along three lines from Γ, in the reciprocal axes of the conventional cell, up to the wave that doubles the primitive cell. A point with * is interpolated. At ζ = 0 the modes have the field of a long wave along that line."], "structure": {"origin_choice": 2, "cell": {"a": 10.773}, "sites": [["La", "16c", 0, 0, 0], ["Hf", "16d", 0.5, 0.5, 0.5], ["O", "8a", 0.125, 0.125, 0.125], ["O", "48f", 0.42, 0.125, 0.125]], "relaxed_in": "r²SCAN", "starting_structure": "a calculated one from the Materials Project"}, "values": {"has_no_imaginary_phonon_by_r²SCAN": true, "lowest_optical_phonon_at_Γ_(negative_if_imaginary)_by_r²SCAN_in_cm⁻¹": 52, "highest_phonon_at_Γ_without_the_LO_shift_by_r²SCAN_in_cm⁻¹": 756, "lowest_phonon_among_the_waves_that_double_the_cell_(negative_if_imaginary)_by_r²SCAN_in_cm⁻¹": 53, "most_imaginary_phonon_(negative_or_0_if_there_is_none)_by_r²SCAN_in_cm⁻¹": 0, "top_of_the_phonon_spectrum_by_r²SCAN_in_cm⁻¹": 760, "mean_phonon_frequency_by_r²SCAN_in_cm⁻¹": 308, "ratio_of_the_lowest_phonon_gap's_upper_edge_to_its_lower_(1_if_there_is_no_gap)_by_r²SCAN": 1.06, "zero-point_energy_by_r²SCAN_in_meV_per_atom": 57.3, "vibrational_entropy_at_298_K_by_r²SCAN_in_J/(K·mol_of_atoms)": 23.2, "harmonic_heat_capacity_at_298_K_by_r²SCAN_in_J/(K·mol_of_atoms)": 20.2}, "notes_on_the_results": {"notes": ["Stability: no mode is imaginary at the wavevectors that were calculated, and the interpolation finds none between them, though it can miss a weak instability to a uniform strain.", "At Γ the optical modes are at 52 (×3), 86 (×3), 88 (×2), 104 (×3), 132 (×2), 134 (×3), 167 (×3), 204, 238 (×3), 246 (×3), 264, 278 (×3), 289 (×3), 301 (×3), 315 (×2), 318 (×2), 354 (×3), 362, 392 (×3), 491, 495 (×3), 514 (×3), 563 (×3), 578 (×3) and 756 (×3) cm⁻¹. That is without the field of a longitudinal wave, which raises no mode above the highest. The whole spectrum's top is 760 cm⁻¹.", "On the zone's boundary, where a wave doubles the cell, the lowest mode at each point is 53 cm⁻¹ at L and 62 cm⁻¹ at X. The softest has 100% of its kinetic energy on La, and moves the atoms mostly across the wavevector. La moves furthest.", "Branches, with each element's share of their kinetic energy: 50 from 0 to 442 cm⁻¹ (53% O, 24% La, 24% Hf); 6 from 469 to 522 cm⁻¹ (96% O); 6 from 562 to 585 cm⁻¹ (100% O); 4 from 646 to 760 cm⁻¹ (98% O). The widest gap between them spans 61 cm⁻¹. The lowest gap runs from 442 to 469 cm⁻¹, and the frequency of its upper edge is 1.06 times that of its lower edge.", "The mean frequency is 308 cm⁻¹. By element it is 129 for La, 158 for Hf and 402 for O. At 298 K the root-mean-square displacement along one axis is 0.081 Å for La, 0.057 Å for Hf and 0.080 Å for O.", "The zero-point energy is 57.3 meV per atom, and the vibrational free energy, with it, is 23 meV per atom at 298 K, −76 at 600 K and −263 at 1000 K. At 298 K the entropy is 23.2 and the heat capacity at constant volume 20.2 J/(K·mol of atoms), which is 81% of 3R. These leave out anharmonicity and thermal expansion.", "Along (ζ, 0, 0), ζ = 0: 0 (×3), 52 (×3), 86 (×2), 88 (×2), 89, 104 (×3), 132 (×2), 134 (×2), 141, 167 (×2), 193, 204, 238 (×2), 239, 246 (×3), 264, 278 (×3), 289 (×2), 301 (×3), 315 (×2), 318 (×2), 353, 354 (×2), 362, 392 (×3), 442, 491, 495 (×2), 514 (×3), 563 (×3), 578 (×3), 646, 756 (×3); ζ = 1/2*: 48 (×2), 61, 62 (×2), 85, 91, 91 (×2), 103, 106, 113 (×2), 123, 132 (×2), 140, 145, 159, 160 (×2), 191, 197, 202 (×2), 228, 242, 243, 257 (×2), 270, 275, 290 (×2), 296 (×2), 306, 312 (×2), 317, 318, 319, 359 (×2), 364, 376, 387 (×2), 393, 425, 481 (×2), 509, 511 (×2), 520, 565, 569 (×2), 576, 583 (×2), 660, 744, 756 (×2); ζ = 1: 62 (×2), 75 (×2), 81 (×2), 83 (×2), 121 (×2), 127 (×2), 136 (×2), 142 (×2), 148 (×2), 149 (×2), 185 (×2), 186 (×2), 199 (×2), 233 (×2), 248 (×2), 252 (×2), 290 (×2), 304 (×2), 312 (×2), 314 (×2), 345 (×2), 356 (×2), 380 (×2), 385 (×2), 402 (×2), 470 (×2), 505 (×2), 522 (×2), 571 (×2), 576 (×2), 585 (×2), 705 (×2), 757 (×2).", "Along (ζ, ζ, 0), ζ = 0: as above; ζ = 1/2*: 57, 59, 66, 67, 76, 85, 89, 91, 101, 106, 115, 120, 122, 131, 133, 143, 145, 149, 157, 163, 169, 181, 184, 192, 203, 227, 235, 238, 251, 264, 266, 273, 275, 281, 292, 293, 297, 301, 326, 329, 336, 339, 359, 364, 366, 377, 384, 387, 394, 413, 474, 476, 509, 511, 517 (×2), 564, 571, 576, 580, 581, 583, 668, 735, 755, 759; ζ = 1: 62 (×2), 75 (×2), 81 (×2), 83 (×2), 121 (×2), 127 (×2), 136 (×2), 142 (×2), 148 (×2), 149 (×2), 185 (×2), 186 (×2), 199 (×2), 233 (×2), 248 (×2), 252 (×2), 290 (×2), 304 (×2), 312 (×2), 314 (×2), 345 (×2), 356 (×2), 380 (×2), 385 (×2), 402 (×2), 470 (×2), 505 (×2), 522 (×2), 571 (×2), 576 (×2), 585 (×2), 705 (×2), 757 (×2).", "Along (ζ, ζ, ζ), ζ = 0: as above; ζ = 1/4*: 41 (×2), 52, 63 (×2), 81, 88 (×2), 92 (×2), 102, 106, 117 (×2), 134 (×2), 141 (×2), 152, 165 (×2), 184, 200, 206 (×2), 230, 242, 252, 260 (×2), 280 (×2), 288, 291 (×3), 292 (×2), 314 (×2), 332 (×2), 355, 358 (×2), 373, 387 (×2), 393, 427, 484 (×2), 505, 513 (×2), 516, 562, 569 (×2), 579, 581 (×2), 653, 750, 755 (×2); ζ = 1/2: 53, 64 (×2), 67 (×2), 90 (×2), 95 (×2), 99, 121, 128 (×2), 132 (×2), 133, 157 (×2), 160, 162 (×2), 169, 193 (×2), 197, 220, 224, 243 (×2), 266, 269, 282 (×2), 287 (×2), 299, 302 (×2), 306 (×2), 354 (×2), 355, 367 (×2), 378 (×2), 384, 393, 416, 472 (×2), 511, 513 (×2), 521, 562, 576 (×2), 579, 581 (×2), 662, 744, 755 (×2)."]}, "run_times": {"this_calculation": ["r²SCAN single point (22 atoms, 4×4×4 k-mesh): 20 s on 4 vCPUs (Intel Xeon).", "r²SCAN single point, 19 runs: from 15 s (22 atoms, 4×4×4 k-mesh) to 42 s (44 atoms, 32 k-points) on 16 vCPUs (AMD EPYC), summing to 10 min.", "r²SCAN DFPT permittivity and Born charges with their ground state (22 atoms, 3×3×3 k-mesh, further k-points of its own for the field's response): 11 s on 16 vCPUs (AMD EPYC).", "phonopy, phonon spectrum and thermal properties from given force constants (22 atoms): 5 s on 4 vCPUs (Intel Xeon).", "phonopy, phonon dispersion from given force constants (22 atoms): 2 s on 4 vCPUs (Intel Xeon).", "Together these used 2.7 vCPU-hours."]}}